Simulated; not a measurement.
{"formula": "Li3VO4·8H2O", "space_group": "Pc", "property": "spin–orbit splittings at the band edges", "method": {"name": "r²SCAN with spin–orbit coupling", "program": "dft", "known_error": "In our tests on 11 semiconductors with no atom heavier than tellurium, r²SCAN's split-off energies were typically 5% under the measured ones (in Carrier and Wei, arXiv:cond-mat/0403409), while its gaps are usually too narrow, and its spin splittings have had only one test against measurement (Sakano et al., arXiv:1205.3005)."}, "notes": ["The bands, and so the gap, were made self-consistent with spin–orbit coupling, with no atom moved.", "Coordinates of k are in the reciprocal axes of the conventional cell.", "The remaining notes are on the crystal's structure and ground state.", "In a chromate or an alkali metal's vanadate, the gap in r²SCAN+rVV10 can be too wide, as four were by 15 to 23% in our tests."], "structure": {"cell": {"a": 7.258, "b": 6.451, "c": 12.794, "beta": 112.44}, "sites": [["Li", "2a", 0, 0.049, 0], ["Li", "2a", 0.3491, 0.1542, 0.245], ["Li", "2a", 0.4805, 0.3559, 0.4433], ["V", "2a", 0.8183, 0.4516, 0.681], ["O", "2a", 0.0376, 0.3172, 0.7367], ["O", "2a", 0.0799, 0.0545, 0.1635], ["O", "2a", 0.1856, 0.1802, 0.9461], ["O", "2a", 0.3153, 0.4299, 0.5246], ["O", "2a", 0.3724, 0.4539, 0.2859], ["O", "2a", 0.4507, 0.0636, 0.4051], ["O", "2a", 0.5297, 0.0683, 0.1801], ["O", "2a", 0.6355, 0.3424, 0.7191], ["O", "2a", 0.7383, 0.4512, 0.5364], ["O", "2a", 0.7519, 0.1989, 0.9327], ["O", "2a", 0.8589, 0.3004, 0.23], ["O", "2a", 0.9631, 0.2372, 0.4522], ["H", "2a", 0.0626, 0.0874, 0.6893], ["H", "2a", 0.1215, 0.2337, 0.8673], ["H", "2a", 0.1885, 0.3539, 0.5071], ["H", "2a", 0.2514, 0.303, 0.9896], ["H", "2a", 0.2505, 0.4593, 0.7644], ["H", "2a", 0.3594, 0.0181, 0.9298], ["H", "2a", 0.4091, 0.39, 0.6002], ["H", "2a", 0.4688, 0.4692, 0.763], ["H", "2a", 0.567, 0.0285, 0.9203], ["H", "2a", 0.5715, 0.0773, 0.6881], ["H", "2a", 0.6517, 0.15, 0.1946], ["H", "2a", 0.7168, 0.2483, 0.8542], ["H", "2a", 0.7455, 0.3255, 0.9757], ["H", "2a", 0.8764, 0.3191, 0.481], ["H", "2a", 0.9185, 0.2645, 0.3699], ["H", "2a", 0.9919, 0.1454, 0.1877]], "relaxed_in": "r²SCAN+rVV10", "starting_structure": "a calculated one from the Materials Project"}, "values": {"r²SCAN_gap_without_the_coupling_eV": 4.45, "r²SCAN_gap_with_the_coupling_eV": 4.45, "valence_top_at": "zone-boundary point k = (0, 0.5, 0)", "conduction_bottom_at": "zone-boundary point k = (0, 0.5, 0)", "valence_spin_splitting_meV": 0, "valence_spin_splitting_coefficient_α_eV_Å": "under 0.05", "conduction_spin_splitting_meV": 0, "conduction_spin_splitting_coefficient_α_eV_Å": "under 0.05"}, "ground_state": {"method": "r²SCAN+rVV10", "program": "dft", "energy_above_hull_meV_per_atom": 2, "magnetic_order": "none"}, "notes_on_the_results": {"notes": ["Without the coupling, neither edge is a threefold level that lies clear of the other bands, so no split-off energy is given.", "Spins at the valence edge: the band's two branches lie within 1 meV of each other. Near the zone-boundary point k = (0, 0.5, 0) they have no splitting that is linear in k, or one with a coefficient under 0.05 eV Å.", "Spins at the conduction edge: the band's two branches lie within 1 meV of each other. Near the zone-boundary point k = (0, 0.5, 0) they have no splitting that is linear in k, or one with a coefficient under 0.05 eV Å."]}, "run_times": {"this_property": ["r²SCAN single point, 2 runs (64 atoms): 21 s (18 k-points) and 42 s (72 k-points) on 16 vCPUs (Intel Xeon).", "r²SCAN single point with band energies, 3 runs (64 atoms, 18 k-points): from 24 s (bands at 30 k-points) to 69 s (bands at 76 k-points) on 16 vCPUs (Intel Xeon), summing to 2.1 min.", "r²SCAN+SOC single point with band energies (64 atoms, 18 k-points, with a search for the band edges over many further k-points): 3.1 min on 16 vCPUs (Intel Xeon).", "Together these used 1.7 vCPU-hours."]}}